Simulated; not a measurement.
{"formula": "MgPdTe", "space_group": "F-43m", "property": "plasma frequency and Fermi velocity", "method": {"name": "r²SCAN", "program": "The DFT code and BoltzTraP2 26.3.1", "known_error": "In our tests on 28 metals, its plasma frequencies missed the measured ones by 13% in the median and were mostly too high, most of all in the magnets Fe and FeSn, at 1.7 and 2.6 times the measured."}, "notes": ["BoltzTraP2 interpolated the bands from 1771 irreducible k-points. The sums over the Fermi surface are at 300 K, without spin–orbit coupling. The plasma frequency is Drude's, unscreened. All electrons are taken to have one mean free path λ, which isn't calculated. Correlations that make electrons heavier are left out."], "caution": "Some of these results are doubtful; see the notes after them.", "structure": {"cell": {"a": 6.361}, "sites": [["Mg", "4a", 0, 0, 0], ["Pd", "4c", 0.25, 0.25, 0.25], ["Te", "4b", 0.5, 0.5, 0.5]], "relaxed_in": "r²SCAN", "starting_structure": "a calculated one from the Open Quantum Materials Database"}, "values": {"plasma_frequency_eV": 0.6, "rms_fermi_velocity_1e5_m_per_s": 3.15, "resistivity_times_mean_free_path_1e-16_ohm_m2": 462}, "ground_state": {"method": "r²SCAN", "program": "dft", "energy_above_hull_meV_per_atom": 38, "magnetic_order": "none"}, "notes_on_the_results": {"notes": ["On their own k-mesh, these sums have 0.030 states per eV and atom at the Fermi level.", "In this method it has few carriers, whose number rests on a slight overlap of the bands, so these figures are only rough.", "The remaining notes are on the crystal's structure and ground state.", "The ground state's bands, in r²SCAN, touch or overlap only slightly, and that functional can close a real gap."]}, "run_times": {"this_property": ["r²SCAN single point with band energies, 8 runs (3 atoms, 9×9×9 k-mesh): from 7 s (bands at 320 k-points) to 11 s (bands at 680 k-points) on 4 vCPUs (AMD EPYC), summing to 69 s.", "r²SCAN single point with band energies (3 atoms, 9×9×9 k-mesh, bands at 1,771 k-points): 11 s on 16 vCPUs (AMD EPYC).", "BoltzTraP2, band interpolation and Boltzmann transport, 5 runs (3 atoms, 3 bands): from 4 s (56 irreducible k-points) to 49 s (1,771 irreducible k-points) on 4 vCPUs (AMD EPYC), summing to 74 s.", "Together these used 12 vCPU-minutes."]}}